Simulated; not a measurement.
{"formula": "Sc3O", "space_group": "R-3c", "property": "magnetic ground state among collinear orders", "method": {"name": "r²SCAN", "program": "dft", "known_error": "On metals with no moment on V to Ni or in an f shell in our tests, it told rightly whether a magnet has a net moment or is an antiferromagnet in 4 of 7, gave moments to 7 of 18 that have no magnetic order, and made weak magnets' moments several times too large. Its competing phases and elements may have used any of our builds. Put on one zero, their energies agreed within 0.13 meV per atom in nine of ten, but about one magnetic run in fifty ended in another state."}, "notes": ["The moments are spins alone, and a site's is that within a sphere whose radius is about 0.4 of its atom's shortest bond.", "r²SCAN can give a metal moments that are too large, or that the real one lacks, and can choose the wrong order."], "caution": "Some of these results are doubtful; see the notes after them.", "structure": {"cell": {"a": 5.582, "c": 15.756}, "sites": [["Sc", "18e", 0.3472, 0, 0.25], ["O", "6b", 0, 0, 0]], "relaxed_in": "r²SCAN", "starting_structure": "a calculated one from the Alexandria database"}, "values": {"magnetic_order": "antiferromagnetic", "kind_of_order_is_decided_in_this_method": true, "net_moment_μB_per_formula_unit": 0.0, "site_moments_μB": {"Sc": [0.22, -0.22], "O": [0.03, -0.03, 0.0]}, "list_of_orders": [{"order": "the ground state's order (spins opposed in half of the Sc–Sc pairs at 3.21 Å, half at 3.28 Å and half at 4.50 Å)", "energy_meV_per_magnetic_atom": -5.4}, {"order": "spins opposed in all of the Sc–Sc pairs at 3.21 Å, all at 3.28 Å and all at 4.50 Å", "energy_meV_per_magnetic_atom": -4.5}, {"order": "parallel spins", "energy_meV_per_magnetic_atom": 0}, {"order": "spins opposed in all of the Sc–Sc pairs at 3.28 Å and none at 4.50 Å (0.2 μB on only 1/3 of the Sc)", "energy_meV_per_magnetic_atom": 5.1}]}, "ground_state": {"method": "r²SCAN", "program": "dft", "energy_above_hull_meV_per_atom": 38}, "notes_on_the_results": {"notes": ["By their coarse meshes of k-points, the list's energies can be several meV off.", "Another structure of this formula, one from Alexandria in space group P6_3/mcm, lies 6 meV per atom below the crystal.", "Spins are parallel out to 3.16 Å, and opposed in half of the Sc–Sc pairs at 3.20 Å and in half at 3.27 Å. The spins form (001) layers 2.6 Å apart, two up and two down. The pairs that O bridges at over 140° are Sc–O–Sc at 4.49 Å (180°), half opposed.", "This is the lowest state found from 12 collinear starts. The list's distances and energies, per Sc, are from rougher runs with fewer k-points, on the structure relaxed from parallel spins. With the two compared states relaxed and with the full k-points, this state lies 5.7 meV per Sc below parallel spins. The list leaves out further states, from +5.8 up."]}}